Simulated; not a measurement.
{"formula": "Ag2GaAlS4", "space_group": "I-4", "property": "point defect", "of": {"defect": "Ag on Ga's site"}, "method": {"name": "r²SCAN supercell at one k-point, searched from several starting structures in PBEsol, corrected for its size, and set against HSE06's band edges", "program": "VASP 6.6.1, with our DFT code for the band edges and the permittivity, and pydefect 0.10.1 for the correction", "known_error": "This sort of defect wasn't checked systematically, but donors' levels deeper than 0.1 eV were 0.4 eV from measured ones on average, and anion vacancies' 0.6 eV; formation energies were 0.5 eV off for Schottky and Frenkel pairs, nearly all in halides, and a like calculation of neutral oxygen vacancies was 0.8 eV off."}, "notes": ["Charges from +2 to −4 were calculated, in a supercell of 48 atoms whose images lie 10.5 Å apart. There, at one mean-value k-point, away from Γ, VASP relaxed 22 defect structures with PBEsol, and then, with r²SCAN, the best at each charge that the defect held. A relaxation stops, often at its first step in the second functional, once it is predicted to gain under 4 meV more in the first or 8 meV in the second, and that gain is counted. One that runs out of steps may have up to 50 meV left. The size correction (after Kumagai and Oba) uses a static permittivity of 8.2 to 8.3 by axis.", "Where Ag has a partly filled d or f shell, its levels are less sure, since r²SCAN misplaces such a shell.", "Each charge's spin was chosen in PBEsol, at a k-point that splits degenerate levels, so a higher one may be the true one. Only the nearest neighbours are listed, so longer bonds may be left out. HSE06 often makes so wide a gap too narrow, by a few tenths of an eV or, in the widest, by over 2 eV, so levels may lie further from one edge or both than is given, and one just inside the true gap may be missed. The edges' error also passes into the formation energies of charged states, and of those with a shallow or localised carrier.", "The remaining notes are on the crystal's structure and ground state.", "r²SCAN puts Cu's and Ag's filled d levels too high, so such a compound's gap is typically 0.6 to 1.1 eV too narrow, and can close."], "caution": "Some of these results are doubtful; see the notes after them.", "structure": {"cell": {"a": 5.745, "c": 10.36}, "sites": [["Ag", "2a", 0, 0, 0], ["Ag", "2c", 0, 0.5, 0.25], ["Ga", "2b", 0, 0, 0.5], ["Al", "2d", 0, 0.5, 0.75], ["S", "8g", 0.2078, 0.2514, 0.6262]], "relaxed_in": "r²SCAN", "starting_structure": "a calculated one from the Open Quantum Materials Database"}, "values": {"host_band_gap_eV": 2.71, "stable_charges": null, "transition_levels": [{"charges": "0/-1", "above_valence_band_eV": null, "below_conduction_band_eV": null}, {"charges": "-1/-2", "above_valence_band_eV": null, "below_conduction_band_eV": null}], "formation_energy_with_fermi_level_at_valence_band_top_eV": {"0": null, "-1": null, "-2": 3.91}, "formation_energy_with_fermi_level_in_mid_gap_eV": null, "growth_for_these_energies": {"favours_the_defect": "most", "chemical_potentials_from_elements_at_0_K_eV": {"Ag": -0.17, "Ga": -2.29}, "in_equilibrium_with": ["solid AgAlS₂ from the Materials Project", "solid AgS₂ (structure by analogy)", "solid Ag₂S from the Materials Project"]}, "opposite_growth": {"chemical_potentials_from_elements_at_0_K_eV": {"Ag": 0.0, "Ga": -0.57}, "in_equilibrium_with": ["solid AgAlS₂ from the Materials Project", "solid GaS from the Materials Project"], "adds_to_formation_energy_eV": 1.55}, "unpaired_electrons": {"0": 2, "-1": 1, "-2": 0}}, "ground_state": {"method": "r²SCAN", "program": "our DFT code", "energy_above_hull_meV_per_atom": 1, "magnetic_order": "none"}, "notes_on_the_results": {"notes": ["Aligned by the mean electrostatic potential, HSE06's valence-band top lies 0.52 eV below r²SCAN's, and its conduction-band bottom 0.17 eV above r²SCAN's, whose gap is 2.02 eV with the supercell's settings. Unless it is said below, a deep level stays put while those edges move, so its depth changes by that edge's shift.", "It isn't clear whether one of its orbitals shifts with a band edge from r²SCAN to HSE06, which leaves its donor level (between 2.23 and 2.71 eV below the conduction-band bottom) unsettled.", "At a charge of −2, it has 4 S at 2.50 Å, where Ga had 4 S at 2.28 Å. At a charge of −1, with one unpaired electron and 49% of the atoms' spin on one Ag and three S, it has 4 S at 2.46 to 2.50 Å, where Ga had 4 S at 2.28 Å. At a charge of 0, with two unpaired electrons and 50% of the atoms' spin on one Ag and four S, it has 4 S at 2.45 to 2.49 Å, where Ga had 4 S at 2.28 Å. At a charge of +1, with one unpaired electron, it has 4 S at 2.43 to 2.50 Å, where Ga had 4 S at 2.28 Å.", "These energies put the crystal 1 meV per atom above its competing phases of other formulas, which is within the functional's error, so it is taken as level with them, which narrows the chemical potentials' range or fixes them.", "The following capture's numbers are only for information, and aren't settled, since the energy of one of its two charges isn't. At a charge of −2 the defect can capture a hole from the valence-band top, which frees 1.62 eV. The atoms then move, by 2.2 amu^½ Å in mass-weighted distance, and give 0.15 eV to phonons, so the emission peaks at 1.46 eV. Of that relaxation, 0.09 eV is the correction for the cell's size, mostly for the ions' polarisation beyond it. The motion and its forces are only those within the cell. They relax too little within the cell for the phonons' energy to be told from noise, but by a classical estimate the band is 0.21 eV wide at half its height at 300 K. As it came, that energy is 42 meV, for a Huang–Rhys factor of 3.7, which is only for information. The two states' parabolas cross 3.5 eV up, which is the classical barrier to capture without light. Any error in HSE06's gap passes into these energies. With so little relaxation the barrier can't be told from noise either. In our tests in GaN, this method's emission peaks were 0.15 to 0.9 eV too low.", "This method gives each carrier all of its band edge's move from r²SCAN to HSE06, or none of it, though a carrier may really take a part. Carriers that several atoms near the defect share are given none, which may leave the calculated state too low at a charge of +2, +1, 0 and −1. So the energy at a charge of +2, +1, 0 or −1 turns on that, and isn't settled. That leaves the list of stable charges and the levels (+1/0), (0/−1) and (−1/−2) unsettled.", "The energy at a charge of +1 turns on whether one of its orbitals shifts with a band edge from r²SCAN to HSE06, so neither that nor its levels are settled. Whether a charge more positive than 0 is stable isn't known, since that turns on an energy that this method can't give.", "These numbers aren't settled, and are only for information. The charges that came out stable are +1, 0, −1 and −2. With the Fermi level at the valence-band top, the formation energy came out at 1.72 eV at a charge of +2, 0.79 eV at +1, 1.27 eV at 0 and 2.29 eV at −1. Counted from the valence-band top, the runs put the level (+1/0) at 0.48 eV, the level (0/−1) at 1.02 eV and the level (−1/−2) at 1.61 eV. In mid-gap the formation energy came out at 0.94 eV.", "With the Fermi level less than 0.75 eV below the conduction-band bottom its energy is below zero, so it would form until it had pushed the Fermi level back."]}, "run_times": {"this_property": ["Our DFT code, r²SCAN single point (8 atoms, 4×4×4 k-mesh): 5 s on 4 vCPUs (Intel Xeon 6975P-C).", "Our DFT code, HSE06 single point with band energies (8 atoms, 4×4×4 k-mesh, bands at 2 k-points): 46 s on 16 vCPUs (AMD EPYC).", "Our DFT code, r²SCAN single point with band energies (8 atoms, 5×5×5 k-mesh, bands at 4 k-points): 10 s on 4 vCPUs (AMD EPYC).", "Our DFT code, r²SCAN DFPT Γ-point phonons, permittivity and Born charges with their ground state (8 atoms, 5×5×5 k-mesh, further k-points of its own for the field's response): 37 s on 16 vCPUs (AMD EPYC).", "pydefect, finite-size charge corrections, 29 runs: 2 to 4 s each on 4 vCPUs, summing to 69 s.", "Its runs, timed or not, include those on the perfect crystal, and any on an element, but not those behind its hull of competing phases."]}}